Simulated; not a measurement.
{"formula": "LiCaSbCl6", "space_group": "P-31c", "property": "Mössbauer parameters", "of": {"nucleus": "121Sb"}, "method": {"name": "r²SCAN+rVV10", "program": "dft", "known_error": "In our tests its isomer shifts missed 16 measured ones by 0.5 mm/s on average, and its quadrupole couplings missed 83 measured ones of various elements, three of them Sb's, by 10% in the median."}, "notes": ["The parameters are for atoms at rest. Velocities are for the γ ray of 37.13 keV. The coupling is eQVzz, for the ground level's tabulated quadrupole moment Q of −543 mb (Stone, IAEA, INDC(NDS)-0833, 2021).", "The isomer shift is against InSb, from the density at the nucleus by a straight line that is fitted to the measured shifts of 16 sites. In our tests that line put InSb itself at +0.47 mm/s, and not at zero. How well it ranks similar crystals hasn't been tested.", "Spin–orbit coupling is left out, which can move the gradients at and beside Sb. In our tests it moved some heavy elements' by next to nothing, and Bi's in Bi₂Se₃ by over half.", "The remaining notes are on the crystal's structure and ground state.", "The gap of a halide in r²SCAN+rVV10 is typically 25 to 35% too narrow, by our tests.", "With spin–orbit coupling a gap in r²SCAN+rVV10 is usually too narrow, so it needn't be nearer the real one than the gap without."], "structure": {"cell": {"a": 6.591, "c": 11.807}, "sites": [["Li", "2c", "1/3", "2/3", 0.25], ["Ca", "2d", "2/3", "1/3", 0.25], ["Sb", "2b", 0, 0, 0], ["Cl", "12i", 0.0193, 0.3463, 0.1249]], "relaxed_in": "r²SCAN+rVV10", "starting_structure": "a calculated one from the Alexandria database"}, "values": {"sites": {"Sb": {"isomer_shift_mm_per_s": -10.84, "quadrupole_coupling_mm_per_s": 0.18, "Vzz_1e21_V_per_m2": -0.41, "asymmetry": 0, "Vzz_axis": "along c"}}}, "ground_state": {"method": "r²SCAN+rVV10", "program": "dft", "energy_above_hull_meV_per_atom": 55, "magnetic_order": "none"}, "notes_on_the_results": {"notes": ["By Löwdin's projections, Sb's valence shell holds 1.96 s and 1.85 p electrons, of which the p orbital along the axis of Vzz holds 0.62 electrons, and the two across it 0.62 each on average. These counts move charge from anions to cations, so they compare only between sites with like neighbours, and to about 0.03 electron. In our tests an imbalance of under 0.2 electron followed the gradient poorly. In a few test crystals an s electron was worth about −19 mm/s of shift, and a p electron +1."]}, "run_times": {"this_property": ["r²SCAN+rVV10 single point with electric field gradients (18 atoms, 144 k-points): 9 s on 16 vCPUs (Intel Xeon).", "r²SCAN+rVV10 single point (18 atoms, 144 k-points): 11 s on 16 vCPUs (Intel Xeon).", "Together these used 5.3 vCPU-minutes."]}}